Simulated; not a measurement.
{"formula": "Sc3Co2In3", "space_group": "P-62m", "property": "magnetocrystalline anisotropy and orbital moments", "method": {"name": "r²SCAN with spin–orbit coupling, in the projected form, by second variation, summed by tetrahedra, without the spins' canting", "program": "dft", "known_error": "On 20 ferromagnetic metals in our tests, given their measured structures and orders, it had the measured easy direction for 16 and the anisotropy constant within a factor of two for 10, but another order can reverse its sign. r²SCAN has no unique form for spins that can tilt. On 60 random magnets with small cells, in the DFT code but with smearing, older PAW data and coarser k-meshes, the spin–orbit part in its multicollinear form, which we trust less, differed from the projected form's by a median of 21%, and had the other sign for 6."}, "notes": ["The anisotropy is for 0 K, and includes the dipolar energy. We haven't tested the orbital moments against measurements.", "The remaining notes are on the crystal's structure and ground state.", "r²SCAN puts the magnetic metals Cr, Fe and Co too low in energy beside many of their compounds, so one that has been made can seem unstable, most of all where that element is among its competing phases.", "r²SCAN can give a metal moments that are too large, or that the real one lacks, and can choose the wrong order."], "caution": "The crystal's structure or ground state is in some doubt; see the notes after the results.", "structure": {"cell": {"a": 7.264, "c": 3.362}, "sites": [["Sc", "3f", 0.4189, 0, 0], ["Co", "2d", "1/3", "2/3", 0.5], ["In", "3g", 0.7586, 0, 0.5]], "relaxed_in": "r²SCAN", "starting_structure": "a calculated one from the Alexandria database"}, "values": {"anisotropy_constant_MJ_per_m3": 0.34, "anisotropy_energy_meV_per_magnetic_atom": 0.17, "easy_axis": "[210]", "hard_axis": "b", "direction_is_clear_of_the_k_point_error": true, "orbital_moments_μB": {"spins along [210]": {"Sc": -0.004, "Co": 0.065}, "spins along c": {"Sc": -0.002, "Co": 0.078}}}, "ground_state": {"method": "r²SCAN", "program": "dft", "energy_above_hull_meV_per_atom": 58, "magnetic_order": "antiferromagnetic"}, "notes_on_the_results": {"notes": ["In the calculated order, spins are parallel out to 3.36 Å, and opposed in 2/3 of the Co–Co pairs at 4.19 Å and in 2/3 at 5.38 Å. The real crystal's pattern can be another.", "Spin–orbit coupling is added to the collinear state by second variation. In r²SCAN the spin moments within atomic spheres are Sc ±0.20 and ±0.03; Co ±1.43 μB.", "The easiest direction is [210]. Spins along c cost 0.165 meV per magnetic atom more, and along b, the hardest, 0.267. The barrier between the first two is K = 0.345 MJ/m³, to within about 0.115 from the k-points and how they are summed. The order has less symmetry than the crystal, and this is for the domain whose spins are reversed by the shortest step along [110] and kept by that along b.", "In meV per magnetic atom, the energy along c less that along [210] is made of +0.058 from spin–orbit coupling in second variation with smearing, +0.110 from removing the smearing and −0.003 from the dipolar fields between the atoms (without a sample's shape). Half the change in each element's spin–orbit energy is Sc −0.012, Co +0.034, In +0.033. That splits what two elements cause together equally between them, and would add up to the first part if second order were exact. The shares leave out what removing the smearing adds, so they are at best a rough guide to which element causes the anisotropy.", "Orbital moments are means over a site's atoms, projected on orthogonalised (Löwdin) atomic orbitals, in second variation, and positive where parallel to the atom's spin.", "The dipolar part is summed over the spin density of the run without spin–orbit coupling. It leaves out each atom's field on itself, taking an atom to be all the points that lie nearest to it. With touching spheres as the atoms, it would be +0.000 meV per magnetic atom, in place of −0.003.", "In its projected form, r²SCAN sees the spin density only along the direction that is being tested, so a tilt of the spins away from that direction has no exchange field. Symmetry lets the spins cant when they lie along some of these directions. The projected form leaves out the energy of that canting, which can exceed the whole anisotropy, and reverse its sign.", "The finest k-mesh has 4,455 points. The directions' energies are summed on it by tetrahedra, which have no smearing but converge more slowly with the k-mesh. The density, the spin and orbital moments and the elements' shares have a Gaussian smearing of 0.1 eV. The PAW data and the cutoff, of 561 eV, are the defaults of the DFT code.", "The remaining notes are on the crystal's structure and ground state.", "The pattern of the opposed spins is in doubt, since the order that was lowest in rougher runs seems to lack a change of structure by which the ground state gained.", "In its magnetic order, a distortion strains the crystal by up to 0.5% and shifts atoms by up to 0.10 Å, which is averaged out in the structure that is given."]}, "run_times": {"this_property": ["r²SCAN single point (16 atoms, 165 k-points, spin-polarised): 2.7 min on 8 vCPUs (Intel Xeon).", "NumPy and SciPy, dipolar sum over the spin density: 29 s on 8 vCPUs (Intel Xeon).", "r²SCAN single point with force-theorem magnetic anisotropy, continued from the converged state, 2 runs (16 atoms, 165 k-points, spin-polarised): 23 min (1,320-point k-mesh for the non-self-consistent bands) and 36 min (4,455-point k-mesh for the non-self-consistent bands) on 8 vCPUs (Intel Xeon).", "Together these used 8.3 vCPU-hours."]}}